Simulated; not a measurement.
{"formula": "K2MgCdSb2", "space_group": "P-4m2", "property": "relaxed structure and formation energy", "method": {"name": "r²SCAN+rVV10", "program": "dft"}, "notes": ["A learned potential took the relaxation's first steps, and DFT finished it. No distortion of lower symmetry was looked for, except any that an order of spins or orbitals brings, so the crystal may be unstable against one.", "The values with spin–orbit coupling rest on a further run, with no atom moved. All the others leave it out.", "The hull is built from a list of measured and predicted phases of these elements, in the same method. Most of those were relaxed by a learned potential and then loosely by DFT, which in a few left the potential's cell as it was.", "The formation energy is relative to bcc K, hcp Mg, hcp Cd and rhombohedral Sb.", "Our list of phases has no other structure of this formula, so none was compared.", "Without spin–orbit coupling, a narrow gap in r²SCAN+rVV10 of a compound of Sb, Te, Hg or Tl can be too wide as well as too narrow.", "With spin–orbit coupling a gap in r²SCAN+rVV10 is usually too narrow, so it needn't be nearer the real one than the gap without."], "values": {"formation_energy_eV_per_atom": -0.633, "energy_above_hull_meV_per_atom": 0, "cohesive_energy_eV_per_atom": 2.4, "band_gap_eV": 0.84, "gap_is_direct": true, "least_direct_gap_eV": 0.84, "density_g_per_cm3": 4.06, "volume_Å3_per_atom": 31.29, "magnetic_order": "none", "formation_energy_with_spin_orbit_eV_per_atom": -0.633, "band_gap_with_spin_orbit_eV": 0.65, "least_direct_gap_with_spin_orbit_eV": 0.65, "dimensions_of_bonding": 3, "is_polar": false, "nearest_neighbours_Å": {"Cd–Sb": 2.94, "Mg–Sb": 2.94, "K–Sb": 3.57}, "neighbours": {"K": "5 Sb (4 at 3.57 and 1 at 3.66 Å), 2 Mg at 3.74 Å, 2 Cd at 3.74 Å and 4 K at 4.20 Å", "Mg": "4 Sb at 2.94 Å, 4 Cd at 3.38 Å and 4 K at 3.74 Å", "Cd": "4 Sb at 2.94 Å, 4 Mg at 3.38 Å and 4 K at 3.74 Å", "Sb": "2 Mg at 2.94 Å, 2 Cd at 2.94 Å and 5 K (4 at 3.57 and 1 at 3.66 Å)"}, "lowest_mixture_of_other_formulas": [{"formula": "KMgSb", "space_group": "P4/nmm", "share_of_atoms": 0.5, "formation_energy_eV_per_atom": -0.742, "structure_is_from": "the Materials Project"}, {"formula": "KCdSb", "space_group": "Pnma", "share_of_atoms": 0.5, "formation_energy_eV_per_atom": -0.52, "structure_is_by_analogy": true}], "energy_above_that_mixture_meV_per_atom": -2}, "structure": {"cell": {"a": 4.774, "c": 8.237}, "sites": [["K", "2g", 0, 0.5, 0.3488], ["Mg", "1a", 0, 0, 0], ["Cd", "1b", 0.5, 0.5, 0], ["Sb", "2g", 0, 0.5, 0.7926]], "relaxed_in": "r²SCAN+rVV10", "before_relaxation": {"source": "a calculated one from the Open Quantum Materials Database", "space_group": "P-4m2", "cell": {"a": 4.817, "c": 8.36}, "sites": [["K", "2g", 0, 0.5, 0.3487], ["Mg", "1a", 0, 0, 0], ["Cd", "1b", 0.5, 0.5, 0], ["Sb", "2g", 0, 0.5, 0.7924]]}}, "notes_on_the_results": {"notes": ["The relaxed crystal is itself among the listed phases, one from OQMD.", "No moments survive from a start with parallel spins.", "The band gap is direct, at Γ. The valence bands are as high at Z, to within 0.01 eV."], "on_the_method": {"known_error": "On compounds with a large volume per atom in our tests, it missed measured formation enthalpies by 0.06 eV per atom and volumes by 1.7% on average. Its competing phases and elements may have used any of our builds. Put on one zero, their energies agreed within 0.13 meV per atom in nine of ten, but about one magnetic run in fifty ended in another state."}}, "run_times": {"relaxation_and_ground_state": ["The learned potential PET-MAD, first guess at the structure, which DFT may not use (6 atoms): 9 s on 4 vCPUs (AMD EPYC).", "r²SCAN+rVV10 single point, 4 runs (6 atoms): from 12 s (64 k-points) to 16 s (256 k-points) on 4 vCPUs (Intel Xeon), summing to 56 s.", "r²SCAN+rVV10 relaxation (6 atoms, 100 k-points, 5 steps): 13 s on 4 vCPUs (Intel Xeon).", "r²SCAN+rVV10 single point with band energies, 6 runs (6 atoms, 128 k-points): from 10 s (bands at 6 k-points) to 21 s (bands at 73 k-points) on 4 vCPUs (Intel Xeon), summing to 85 s.", "r²SCAN+rVV10+SOC single point with band energies (6 atoms, 64 k-points, bands at 10 k-points): 30 s on 4 vCPUs (Intel Xeon).", "r²SCAN+rVV10+SOC single point with band energies (6 atoms, 64 k-points, with a search for the band edges over many further k-points): 13 s on 16 vCPUs (Intel Xeon).", "Together these used 16 vCPU-minutes."]}}